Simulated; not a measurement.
{"formula": "SiC", "space_group": "P6_3mc", "property": "surface energy and band edges", "of": {"face": "(0 0 0 1)", "terminations": ["C, with Si at 0.63 Å beneath it as cut", "Si, with C at 0.63 Å beneath it as cut"], "pattern": "1 of 2 that end so"}, "method": {"name": "r²SCAN on a slab", "program": "dft"}, "notes": ["The cut breaks 12.2 Si–C (1.89 Å) bonds per nm², for the two new faces together.", "The slab's two sides differ, so its energy and stress are their means, and any pair of numbers is in the order of the terminations.", "The slab is bare and stoichiometric. A learned potential (PET-OMat) chose its cut.", "The remaining notes are on the crystal's structure and ground state.", "The gap in r²SCAN is typically 20 to 30% too narrow, by our tests."], "caution": "Some of these results are doubtful; see the notes after them.", "values": {"mean_surface_energy_J_per_m2": null, "ionisation_energy_eV": null, "electron_affinity_eV": null}, "structure": {"cell": {"a": 3.079, "c": 20.137}, "sites": [["Si", "2a", 0, 0, 0], ["Si", "2b", "1/3", "2/3", 0.1249], ["Si", "2b", "1/3", "2/3", 0.3751], ["Si", "2b", "1/3", "2/3", 0.75], ["C", "2a", 0, 0, 0.0938], ["C", "2b", "1/3", "2/3", 0.2186], ["C", "2b", "1/3", "2/3", 0.4688], ["C", "2b", "1/3", "2/3", 0.844]], "relaxed_in": "r²SCAN", "starting_structure": "a measured one from the Crystallography Open Database", "slab": {"atoms": 32, "thickness_A": 40.3, "surface_cell": {"a": 3.08, "b": 3.08, "gamma": 120.0}}}, "ground_state": {"method": "r²SCAN", "program": "dft", "energy_above_hull_meV_per_atom": 0, "magnetic_order": "none"}, "notes_on_the_results": {"notes": ["As cut, the slab has an electric field inside, from a polar cut or from charge that passes between its sides, and it wasn't relaxed. Another termination of this face needn't have one. Such a field tilts a slab's levels, and makes its energy depend on its thickness. So its figures are unreliable, and none is given as a value.", "The remaining notes are on the crystal's structure and ground state.", "One structure of this formula that might lie lower, SiC (a second form in space group R3m, with 98 atoms in its primitive cell), went uncalculated, so the energy above the hull may be too low."], "on_the_method": {"known_error": "None applies, since it gives no value."}}, "run_times": {"this_property": ["The learned potential PET-OMat, first guess at the structure, which DFT may not use (16 atoms): 11 s on 4 vCPUs (Intel Xeon).", "The learned potential PET-OMat, screening and relaxations of candidate slabs, 5 runs: from 22 s (at most 128 atoms, 1 face) to 6.7 min (at most 128 atoms, 13 faces) on 16 vCPUs, summing to 13 min.", "r²SCAN relaxation in a fixed cell, 10 runs (cell with vacuum): from 25 s (64 atoms, 6 k-points, 9 steps) to 2.3 min (96 atoms, 24 k-points, 7 steps) on 16 vCPUs (AMD EPYC), summing to 14 min.", "r²SCAN relaxation in a fixed cell (64 atoms, 6 k-points, cell with vacuum, 9 steps): 1.8 min on 4 vCPUs (Intel Xeon Platinum 8488C).", "r²SCAN single point, 16 runs (cell with vacuum): from 16 s (64 atoms, 7 k-points) to 3.2 min (96 atoms, 54 k-points) on 16 vCPUs, summing to 19 min.", "r²SCAN single point, 8 runs: from 5 s (16 atoms, 98 k-points) to 2.3 min (16 atoms, 1,350 k-points) on 4 vCPUs, summing to 6.1 min.", "r²SCAN single point with band energies (176 atoms, 12 k-points, bands at 13 k-points, cell with vacuum): 3.0 min on 16 vCPUs (AMD EPYC).", "r²SCAN single point with band energies, 2 runs (16 atoms, bands at 1 k-point): 5 s (49 k-points) and 8 s (128 k-points) on 4 vCPUs (AMD EPYC).", "HSE06 single point (16 atoms, 128 k-points): 17 s on 16 vCPUs (Intel Xeon).", "HSE06 single point, 4 runs (cell with vacuum): from 9.8 min (64 atoms, 7 k-points) to 35 min (112 atoms, 4 k-points) on 16 vCPUs (AMD EPYC), summing to 96 min.", "Together these used 39 vCPU-hours.", "These runs were for 6 cuts of its faces together."]}}